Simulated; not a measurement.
{"what": "Modifying a surface, as before an etch: added H, on a rearranged form of bare C54-TiSi₂(001)", "coverage": "36 H atoms in the cell, which is 23.0 per nm², or 9/2 for each (1×1) cell of the unreconstructed face", "series": "The coverage changes, through 1, 6, 8, 12, 18, 24 and 36 in the cell.", "method": "Plane-wave PAW DFT in our DFT code, with a smooth cutoff centred on 570 eV, a Γ-centred 3×3 mesh, a dipole correction, and Gaussian smearing of 0.2 eV, extrapolated to zero. Slabs and gases were relaxed in r²SCAN+rVV10. RPBE and rev-vdW-DF2 are single points on the r²SCAN+rVV10 structures and lattice, and of those only rev-vdW-DF2 has dispersion. The cell keeps the untreated lattice, so a modified layer can be strained. Energies have no zero-point, thermal or spin–orbit terms, and none is a barrier. Each slab's energy had a search for lower electronic states, spin-polarised ones included. Each gas is the lowest of a few shapes, in each functional's own lowest spin, which needn't be the measured ground state.", "starting_surface": "Ti₃₂Si₆₄, over 156.7 Å². The slab was cut from the bulk crystal, with 4 atomic layers. The lowest 2 are held at the bulk's places. This four-layer slab takes a slight (2×1) distortion, which is calculated and not a measured one. All that, and any count in its name, describes the surface as it was first made. A further search with nothing added, on learned potentials and then in DFT, found a rearranged form, which is the start here. Its energy against the first, in eV a cell, is -1.05 in r²SCAN+rVV10, -0.67 in RPBE and -0.69 in rev-vdW-DF2. Back bonds broken: 12 Si–Ti and 5 Si–Si. New ones: 1 Ti–Ti, 6 Si–Si and 7 Si–Ti. Atoms other than H, N, O, S and halogens that lie over 1.2 Å from the first places that they best match: 5 Si (up to 3.8 Å; 1 lifted, by up to 1.5) and 2 Ti (up to 3.9 Å). Its top, from which heights count, lies 1.5 Å above the first form's. A real surface needn't have this form.", "search": "Basin hopping with short anneals, on the learned potentials PET-MAD-XS and PET-MAD-S (1.6), which have no spin, tried 11,643 structures, with the added atoms on the surface, in its bonds and beneath it. From the lowest, 400 more were tried on another learned potential. The lowest from a search that began on the surface as it was first made was a start and a candidate too. The lowest structures at a neighbouring coverage (after a further search) and with other added elements were also tried here, first on a learned potential. The surface's own atoms could move, but none was added or lost. A structure didn't count if a molecule had come off (but for a hydride that hydrogen bonds hold), if two like added atoms had bonded, if one lay among the held atoms, or if it stood over 6 Å above the starting top. DFT calculated 22 of them and relaxed 4, with PET-MAD-S choosing the optimiser's steps. DFT ranked them without spin, apart from the few that had a search for lower states. The lowest in this cell needn't be the real surface's form, nor one that it can reach.", "known_errors": "This surface's values haven't been checked against measurements. On elemental metals, r²SCAN+rVV10 overbound 14 measured adatoms by a mean 12% of their bonds (0.41 eV), and RPBE erred by 5%. Against nine measured enthalpies of reactions among main-group gases, the bare electronic energies were off by a mean 2% (0.16 eV) in r²SCAN+rVV10, 8% in RPBE, 5% in rev-vdW-DF2 and 2% in HSE06. Against four of tungsten's fluorides, which also lack spin–orbit coupling, r²SCAN+rVV10 overbound by a mean 7% (0.9 eV). Removal energies haven't been checked against measurements, and aren't etch rates. They can jump by several eV between coverages, with how well the hole heals. Of about 1,600 whose remaining atoms another calculation also reached, a fifth were over 10% lower with the rest in its lowest known form. RPBE's removal energies can be far below the others'. In one test each on Si, TiN and HfO₂, relaxing the slabs in RPBE at its own volume raised them by 1, 5 and 19% (up to 0.65 eV), which closed under a fifth of that difference. A second search, twice as hard and from another seed, ended over 0.05 eV a cell above or below the first in 3 of 78 plain overlayers, and in 33 of 76 rebuilt layers. Those 33 differed by a median 3% of the mean reaction energy (0.04 eV), and four by over 10%. On the same structures and one k-point, VASP differed from our DFT code by a mean 0.7% in both 173 reaction energies (0.01 eV) and 100 removal energies (0.03 eV). Lower structures can still have been missed. A rebuilt layer's shift of levels depends on the structure that its search ended in, which all the methods share. In 76 such layers a second search moved it by a mean 22% (0.24 eV) in r²SCAN+rVV10, and by up to 2 eV, with a change of sign. It moved 78 plain overlayers' shifts by a mean 4%, and seven of those by 0.05 to 0.5 eV.", "lowest_structure_in_r²SCAN+rVV10": "Back bonds broken in the cell: 24. Added atoms that lie beneath a neighbour: 0. Atoms other than H, N, O, S and halogens that lie over 1.2 Å from the starting places that they best match: 6 Si (up to 4.5 Å; 2 lifted by over 1.5 Å, and at most 2.1) and 2 Ti (up to 3.7 Å). With so many moved, another matching of the atoms could give far fewer broken and new bonds. New bonds among the surface's own atoms: 10 Si–Ti and 8 Si–Si. These changes count from the rearranged start. Of the back bonds of the surface as it was first made it breaks fewer (20), so some may only undo that rearrangement.", "reaction_energies_eV (negative is downhill)": [{"reaction": "1/2 H₂(g) → H(surface)", "mean_from_the_starting_surface": {"r²SCAN+rVV10": -0.14, "RPBE": 0.02, "rev-vdW-DF2": -0.11}, "methods_on_its_sign": "too near zero to tell", "mean_from_24_to_36_in_the_cell": {"r²SCAN+rVV10": -0.05, "RPBE": 0.03, "rev-vdW-DF2": -0.03}}, {"reaction": "H(g) → H(surface)", "mean_from_the_starting_surface": {"r²SCAN+rVV10": -2.48, "RPBE": -2.27, "rev-vdW-DF2": -2.54}, "methods_on_its_sign": "they agree"}], "taking_off_an_atom": {"about": "The energy to take one atom of the surface into the gas, alone or with ligands from within 5 Å. PET-MAD-S ranked up to 12 unlike atoms that have enough within that reach, mostly with only their own and the nearest others, and DFT relaxed what the easiest of those left behind. That had no further search, so each value is an upper bound on its reaction's energy in this cell. A lone atom was taken from a modified site. Bonds and moves are net changes, since a like atom can drop into the hole. Only these products were tried.", "from_this_surface": [{"leaves_as": "Ti(g)", "its_unpaired_electrons_in_r²SCAN+rVV10": 4, "energy_eV": {"r²SCAN+rVV10": 6.86, "RPBE": 6.49, "rev-vdW-DF2": 7.22}, "methods_on_the_sign": "they agree", "bonds_cut": {"Si–Ti": 7, "Ti–H": 3}, "net_bonds_gained_by_the_rest": {"Ti–H": 2}, "atoms_tried": 2, "largest_move_of_the_rest_Å": 1.68}, {"leaves_as": "SiH₄(g)", "its_unpaired_electrons_in_r²SCAN+rVV10": 0, "energy_eV": {"r²SCAN+rVV10": 0.95, "RPBE": 0.08, "rev-vdW-DF2": 0.84}, "methods_on_the_sign": "they agree", "bonds_cut": {"Si–Si": 1, "Si–Ti": 1, "Ti–H": 2, "Si–H": 1}, "its_ligands": "It had 3 of its 4 ligands, and took 1 from other atoms.", "atoms_tried": 4, "largest_move_of_the_rest_Å": 0.21}], "from_the_starting_surface": [{"leaves_as": "Ti(g)", "its_unpaired_electrons_in_r²SCAN+rVV10": 4, "energy_eV": {"r²SCAN+rVV10": 6.74, "RPBE": 6.46, "rev-vdW-DF2": 7.1}, "methods_on_the_sign": "they agree", "bonds_cut": {"Ti–Ti": 1, "Si–Ti": 6}, "atoms_tried": 8, "largest_move_of_the_rest_Å": 0.59}]}, "the_modified_layer": {"about": "All in r²SCAN+rVV10, as means over each group. For the surface's own atoms, two numbers are the values before and after the modification. Bonds are judged by distance. A back bond joins two of the starting surface's atoms, other than H and terminal groups, and counts as broken once it's 25% longer or another atom has gone into it. ICOHP (more negative for a stronger covalent bond, and not a bond energy) and the bond order ICOBI come from our DFT code's own, still provisional projection, and compare only between bonds of the same elements. Bader's charges are left out where their basins are in doubt. Löwdin's depend on the projection, and show only trends.", "added_atoms": [{"atoms": "24 H, bonded to 1 Si and 1 Ti", "height_over_those_Å": 0.99, "Bader_charge_e": -0.67, "Löwdin_charge_e": -0.13, "H–Si": {"length_Å": 1.607, "range_Å": [1.56, 1.64], "ICOHP_eV": -4.49, "ICOBI": 0.58}, "H–Ti": {"length_Å": 1.92, "range_Å": [1.85, 1.96], "ICOHP_eV": -1.41, "ICOBI": 0.23}}, {"atoms": "8 H, bonded to 1 Si", "height_over_those_Å": 0.84, "Bader_charge_e": -0.68, "Löwdin_charge_e": -0.07, "H–Si": {"length_Å": 1.485, "ICOHP_eV": -6.13, "ICOBI": 0.92}}, {"atoms": "4 H, bonded to 2 Ti", "height_over_those_Å": 0.63, "Bader_charge_e": -0.51, "Löwdin_charge_e": -0.18, "H–Ti": {"length_Å": 1.867, "range_Å": [1.83, 1.9], "ICOHP_eV": -1.78, "ICOBI": 0.3}}], "lowest_and_highest_added_atom_over_the_starting_top_Å": [-1.99, 1.48], "mean_distance_to_the_nearest_like_added_atom_Å": {"H": 2.16}, "the_surface's_atoms": [{"atoms": "4 Si, bonded to 2 H of the added atoms", "rise_Å": -0.03, "Bader_charge_e": [-0.61, 0.5], "change_of_Löwdin_charge_e": 0.23, "back_bonds_an_atom": {"before": 6.2, "kept": 5.2, "broken": 1.0, "new": {"Ti": 1.0, "Si": 0.5}}, "kept_back_bonds": {"to": "Si, Ti", "length_Å": [2.58, 2.656], "ICOHP_eV": [-2.59, -1.93], "ICOBI": [0.426, 0.309]}}, {"atoms": "6 Si, bonded to 3 H of the added atoms", "rise_Å": 0.38, "Bader_charge_e": [-0.59, 1.49], "change_of_Löwdin_charge_e": 0.58, "back_bonds_an_atom": {"before": 4.8, "kept": 3.2, "broken": 1.7, "new": {"Ti": 0.7, "Si": 0.8}}, "kept_back_bonds": {"to": "Si, Ti", "length_Å": [2.578, 2.702], "ICOHP_eV": [-2.52, -1.64], "ICOBI": [0.475, 0.279]}}, {"atoms": "2 lifted Si, bonded to 3 H of the added atoms", "rise_Å": 2.06, "Bader_charge_e": [-0.52, 1.8], "change_of_Löwdin_charge_e": 0.53, "back_bonds_an_atom": {"before": 6.0, "kept": 0.5, "broken": 5.5, "new": {"Si": 1.0, "Ti": 0.5}}, "kept_back_bonds": {"to": "Ti", "length_Å": [2.623, 2.711], "ICOHP_eV": [-1.87, -1.19], "ICOBI": [0.379, 0.241]}}, {"atoms": "4 Ti, bonded to 1 H of the added atoms", "rise_Å": 0.04, "Bader_charge_e": [1.26, 1.31], "change_of_Löwdin_charge_e": 0.0, "back_bonds_an_atom": {"before": 9.2, "kept": 8.2, "broken": 1.0, "new": {"Si": 1.0}}, "kept_back_bonds": {"to": "Si, Ti", "length_Å": [2.69, 2.712], "ICOHP_eV": [-1.6, -1.57], "ICOBI": [0.304, 0.298]}}, {"atoms": "4 Ti, bonded to 3 H of the added atoms", "rise_Å": -0.03, "Bader_charge_e": [1.26, 1.33], "change_of_Löwdin_charge_e": 0.02, "back_bonds_an_atom": {"before": 6.5, "kept": 5.2, "broken": 1.2, "new": {"Si": 2.0}}, "kept_back_bonds": {"to": "Si, Ti", "length_Å": [2.645, 2.711], "ICOHP_eV": [-1.91, -1.58], "ICOBI": [0.414, 0.336]}}, {"atoms": "4 Ti, bonded to 4 H of the added atoms", "rise_Å": -0.03, "Bader_charge_e": [1.23, 1.36], "change_of_Löwdin_charge_e": -0.06, "back_bonds_an_atom": {"before": 7.0, "kept": 6.2, "broken": 0.8, "new": {"Si": 0.8}}, "kept_back_bonds": {"to": "Si, Ti", "length_Å": [2.621, 2.677], "ICOHP_eV": [-1.9, -1.54], "ICOBI": [0.402, 0.316]}}], "broken_back_bonds_in_the_cell": 24}, "levels_eV": {"work_function_before_and_after": {"r²SCAN+rVV10": [4.5, 4.12], "RPBE": [4.3, 4.0], "rev-vdW-DF2": [4.58, 4.27]}, "its_change": {"r²SCAN+rVV10": -0.38, "RPBE": -0.3, "rev-vdW-DF2": -0.31}}, "other_structures": {"others_that_r²SCAN+rVV10_relaxed_to_within_0.01_to_0.2_eV_a_cell": 0}, "structure": {"about": "Relaxed in r²SCAN+rVV10, in Cartesian Å, and without its 48 deepest atoms.", "cell": [[12.547, 0.0, 0.0], [-1.763, 12.492, 0.0], [0.0, 0.0, 26.0]], "added": ["H 0.10 11.11 11.46", "H 7.26 4.87 11.46", "H 10.84 1.74 11.46", "H 3.68 7.99 11.46", "H 8.78 3.01 11.29", "H 10.59 12.38 11.29", "H 5.20 6.14 11.29", "H 1.62 9.26 11.29", "H 9.32 5.14 10.33", "H 0.35 2.01 10.33", "H 5.74 8.26 10.33", "H 2.16 11.38 10.33", "H 3.32 4.02 9.70", "H -0.26 7.15 9.70", "H 8.71 10.27 9.70", "H 6.89 0.90 9.70", "H 6.76 11.74 9.51", "H 1.37 5.49 9.51", "H 4.95 2.37 9.51", "H 10.34 8.61 9.51", "H -1.30 11.21 9.45", "H 2.28 8.09 9.45", "H 9.43 1.84 9.45", "H 5.86 4.97 9.45", "H 4.82 0.30 9.41", "H 6.64 9.67 9.41", "H 1.25 3.43 9.41", "H 10.22 6.55 9.41", "H 7.73 6.37 9.15", "H 2.34 0.13 9.15", "H 11.31 3.25 9.15", "H 4.15 9.50 9.15", "H 3.32 2.67 7.99", "H -0.25 5.79 7.99", "H 8.72 8.92 7.99", "H 5.14 12.04 7.99"], "others": ["Si 8.15 4.12 10.53", "Si 0.99 10.37 10.53", "Si 11.73 1.00 10.53", "Si 4.57 7.25 10.53", "Si 2.20 4.44 8.60", "Si 7.60 10.69 8.60", "Si 11.17 7.57 8.60", "Si 5.78 1.32 8.60", "Si 7.42 3.36 8.39", "Si 11.00 0.24 8.39", "Si 3.85 6.49 8.39", "Si 0.27 9.61 8.39", "Ti 2.07 11.62 8.38", "Ti 9.22 5.37 8.38", "Ti 0.26 2.25 8.38", "Ti 5.65 8.49 8.38", "Ti 4.76 3.87 8.37", "Ti 8.33 0.74 8.37", "Ti 1.18 6.99 8.37", "Ti 10.15 10.11 8.37", "Si -0.71 12.22 8.29", "Si 10.03 2.85 8.29", "Si 6.45 5.97 8.29", "Si 2.87 9.09 8.29", "Ti 2.70 3.15 6.34", "Ti 6.28 0.03 6.34", "Ti -0.88 6.27 6.34", "Ti 8.09 9.40 6.34", "Si 1.84 5.69 6.28", "Si 5.42 2.56 6.28", "Si 10.81 8.81 6.28", "Si 7.23 11.93 6.28", "Si -0.07 3.66 6.27", "Si 3.51 0.53 6.27", "Si 8.90 6.78 6.27", "Si 5.32 9.90 6.27", "Si 9.93 4.20 6.26", "Si 2.77 10.45 6.26", "Si 0.96 1.08 6.26", "Si 6.35 7.32 6.26", "Ti 7.17 4.68 6.26", "Ti 10.74 1.55 6.26", "Ti 3.59 7.80 6.26", "Ti 0.01 10.92 6.26", "Si 4.43 5.24 6.25", "Si 8.01 2.11 6.25", "Si 0.85 8.36 6.25", "Si 9.82 11.48 6.25"]}, "run_times": ["r²SCAN+rVV10 relaxation of the starting surface in our DFT code, with other functionals' single points, 2 runs (96 atoms): 1,681 to 2,673 s each on 16 vCPUs (AMD EPYC, Intel Xeon).", "r²SCAN+rVV10 relaxations of a gas in our DFT code, with other functionals' single points, 4 runs (1 to 5 atoms): 29 to 350 s each on 8 vCPUs (AMD EPYC).", "r²SCAN+rVV10 relaxations with the treatment undone, in our DFT code (96 atoms): 451 s on 32 vCPUs (AMD EPYC).", "r²SCAN+rVV10 relaxations of the surfaces that products leave behind, in our DFT code, with other functionals' single points, 2 runs (95 to 131 atoms): 4,772 to 5,509 s each on 32 vCPUs (Intel Xeon).", "basin hopping on the learned potentials PET-MAD-XS and PET-MAD-S (1.6), 4 runs (132 atoms): 2,332 to 5,617 s each on 16 vCPUs (AMD EPYC, Intel Xeon).", "random changes to structures, with no calculation, 2 runs: 8 s each on 4 vCPUs (AMD EPYC).", "relaxations with a learned potential, and not DFT, 3 runs (132 atoms): 2 to 28 s each on one shared H100.", "r²SCAN+rVV10 relaxations of a coverage's candidates in our DFT code, with other functionals' single points (132 atoms): 9,994 s on 32 vCPUs (Intel Xeon)."]}